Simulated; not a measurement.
{"formula": "Zr2VGe2", "space_group": "P4/mbm", "property": "relaxed structure and formation energy", "method": {"name": "r²SCAN", "program": "dft", "known_error": "On magnetic metals in our tests, it missed measured formation enthalpies by 0.08 eV per atom and volumes by 2% on average. Its competing phases and elements may have used any of our builds. Put on one zero, their energies agreed within 0.13 meV per atom in nine of ten, but about one magnetic run in fifty ended in another state."}, "notes": ["A learned potential took the relaxation's first steps, and DFT finished it. No distortion of lower symmetry was looked for, except any that an order of spins or orbitals brings, so the crystal may be unstable against one.", "The hull is built from a list of measured and predicted phases of these elements, in the same method. Most of those were relaxed by a learned potential and then loosely by DFT, which in a few left the potential's cell as it was.", "In our tests the cohesive energies of 22 transition metals missed by 0.4 eV per atom on average, and a compound carries its elements' errors in proportion.", "The states at the Fermi level are averaged over about 0.1 eV.", "The formation energy is relative to ω-Zr (lower in r²SCAN than its usual form), bcc V and diamond Ge.", "Our list of phases has no other structure of this formula, so none was compared.", "r²SCAN can give a metal moments that are too large, or that the real one lacks, and can choose the wrong order."], "values": {"formation_energy_eV_per_atom": -0.75, "energy_above_hull_meV_per_atom": 55, "cohesive_energy_eV_per_atom": 5.51, "band_gap_eV": 0.0, "states_at_fermi_level_per_eV_per_atom": 0.57, "unenhanced_sommerfeld_coefficient_mJ_per_K2_per_mol_of_atoms": 1.34, "density_g_per_cm3": 7.01, "volume_Å3_per_atom": 17.94, "magnetic_order": "antiferromagnetic", "kind_of_order_is_decided_in_this_method": true, "net_moment_μB_per_formula_unit": 0.0, "dimensions_of_bonding": 3, "is_polar": false, "nearest_neighbours_Å": {"Ge–Ge": 2.58, "V–Ge": 2.66, "Zr–Ge": 2.69}, "neighbours": {"Zr": "6 Ge (2 at 2.69 and 4 at 2.85 Å), 4 V at 3.18 Å and 5 Zr (1 at 3.31 and 4 at 3.57 Å)", "V": "4 Ge at 2.66 Å and 8 Zr at 3.18 Å [distorted cuboctahedron]", "Ge": "1 Ge at 2.58 Å, 2 V at 2.66 Å and 6 Zr (2 at 2.69 and 4 at 2.85 Å)"}, "shortest_distances_of_other_pairs_Å": {"V–V": 3.86}, "lowest_mixture_of_other_formulas": [{"formula": "Zr5Ge4", "space_group": "P4_12_12", "share_of_atoms": 0.4, "formation_energy_eV_per_atom": -0.921, "structure_is_from": "the Materials Project"}, {"formula": "ZrVGe", "space_group": "I4/mmm", "share_of_atoms": 0.4, "formation_energy_eV_per_atom": -0.755, "structure_is_from": "the Materials Project"}, {"formula": "Zr2V3Ge4", "space_group": "Pnma", "share_of_atoms": 0.2, "formation_energy_eV_per_atom": -0.672, "structure_is_from": "the Materials Project"}], "energy_above_that_mixture_meV_per_atom": 55}, "structure": {"cell": {"a": 6.82, "c": 3.858}, "sites": [["Zr", "4g", 0.1714, 0.6714, 0], ["V", "2b", 0, 0, 0.5], ["Ge", "4h", 0.3664, 0.8664, 0.5]], "relaxed_in": "r²SCAN", "before_relaxation": {"source": "a calculated one from the Alexandria database", "space_group": "P4/mbm", "cell": {"a": 6.808, "c": 3.867}, "sites": [["Zr", "4g", 0.1727, 0.6727, 0], ["V", "2b", 0, 0, 0.5], ["Ge", "4h", 0.3665, 0.8665, 0.5]]}}, "run_times": {"relaxation_and_ground_state": ["The learned potential PET-OMat, first guess at the structure, which DFT may not use (10 atoms): 9 s on 4 vCPUs (AMD EPYC).", "r²SCAN single point, 7 runs (10 atoms): from 5 s (225 k-points, light settings) to 23 s (192 k-points, spin-polarised, light settings) on 4 vCPUs, summing to 1.8 min.", "r²SCAN single point, 8 runs (20 atoms, spin-polarised): from 9 s (96 k-points, light settings) to 60 s (256 k-points) on 16 vCPUs, summing to 2.6 min.", "r²SCAN relaxation, 2 runs (spin-polarised): 13 s (10 atoms, 216 k-points, 6 steps) and 24 s (20 atoms, 5×5×5 k-mesh, 5 steps) on 16 vCPUs (AMD EPYC).", "r²SCAN single point with band energies (20 atoms, 256 k-points, bands at 134 k-points, spin-polarised): 60 s on 16 vCPUs (AMD EPYC).", "Together these used 75 vCPU-minutes."]}}